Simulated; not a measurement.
{"formula": "Sr2HfSnO6", "space_group": "Fm-3m", "property": "orbital make-up of the electronic states", "method": {"name": "r²SCAN, with Löwdin's projections of the states", "program": "our DFT code", "known_error": "In our tests on 61 crystals, our DFT code and VASP agreed within 0.05 eV on a centre and 1 point on a share nine times in ten, but another choice of orbitals often changes a share by 10 to 60% of itself, and typically moves a centre by 0.1 eV, or by 0.3 for an early metal's d and 0.7 for a metal's p."}, "notes": ["Our DFT code projects the states on free atoms' orbitals, made orthogonal by Löwdin's method, and our own script averages over energy, so counts and shares are approximate.", "A shell's centre is the mean energy of the middle 80% of its filled states, over all its element's atoms, and its marks are the means around their 10% and 90% points. Its count includes its share of the bonds, so a formally empty shell has one too.", "What a shell has below the lowest energy that is counted, as in the 2s bands of N, O and F, is left out, so its count can be short.", "Energies are from the valence-band top, and states are counted down to −12 eV, or −17 for Sn 5s. A shell may have gaps between its marks, so its centre is a mean and needn't be a level. Weight in a distant band can pull a mark far out, and the centre too.", "The shares of the highest filled and the lowest empty state are means over any states that are degenerate with them. Those within 0.3 eV can differ, since a flatter band nearby can outweigh that state.", "The empty d shell of Sr is projected on for the shares, and not for the counts.", "The d shell of Sr is wide enough to take in part of the neighbours' states, so its weight in the filled states can be too high.", "These states are calculated without spin–orbit coupling, which would split Hf 5d and Sn 5p.", "The remaining notes are on the crystal's structure and ground state.", "The gap in r²SCAN is typically 20 to 30% too narrow, by our tests."], "caution": "Some of these results are doubtful; see the notes after them.", "values": {"filled_shells": {"Hf 5d": {"electrons_per_atom": 1.8, "centre_eV": -3.0, "lower_mark_eV": -4.6, "upper_mark_eV": -1.8}, "Sn 5s": {"electrons_per_atom": 0.6, "centre_eV": -6.36, "lower_mark_eV": -6.8, "upper_mark_eV": -5.6}, "Sn 5p": {"electrons_per_atom": 0.9, "centre_eV": -3.86, "lower_mark_eV": -4.5, "upper_mark_eV": -2.1}, "O 2p": {"electrons_per_atom": 5.1, "centre_eV": -1.9, "lower_mark_eV": -4.3, "upper_mark_eV": -0.5}}, "shares_within_0.3_eV_of_the_valence_band_top_percent": {"O 2p": 97, "Sr 4d": 2, "the rest": 1}, "shares_within_0.3_eV_of_the_conduction_band_bottom_percent": {"Sn 5s": 15, "O 2p": 9, "the rest": 76}, "shares_of_the_highest_filled_state_percent": {"O 2p": 99, "the rest": 1}, "shares_of_the_lowest_empty_state_percent": {"Sn 5s": 14, "O 2p": 7, "the rest": 79}}, "structure": {"cell": {"a": 8.175}, "sites": [["Sr", "8c", 0.25, 0.25, 0.25], ["Hf", "4a", 0, 0, 0], ["Sn", "4b", 0.5, 0.5, 0.5], ["O", "24e", 0.251, 0, 0]], "relaxed_in": "r²SCAN", "starting_structure": "a calculated one from the Alexandria database"}, "ground_state": {"method": "r²SCAN", "program": "our DFT code", "energy_above_hull_meV_per_atom": 29, "magnetic_order": "none"}, "notes_on_the_results": {"notes": ["The rest of the states lies in shells that aren't named, such as most elements' outer s, or in no orbital, as between the atoms. At the conduction-band bottom it is so large that the named shells are a poor description. Most metals' empty p shells aren't projected on, so their neighbours' counts and shares take in part of that weight.", "The remaining notes are on the crystal's structure and ground state.", "The crystal lies 29 meV per atom above another structure of this formula, one from Alexandria in space group P2_1/c."]}, "run_times": {"this_property": ["Our DFT code, r²SCAN single point with density of states, 2 runs (10 atoms, 6×6×6 k-mesh, 12×12×12 k-mesh for the density of states): 6 to 7 s each on 16 vCPUs (AMD EPYC).", "Of these, the runs added for the analysis of the shells (methods run: r²SCAN) used 1.9 vCPU-minutes.", "Of these, the runs added for the analysis of the band edges (methods run: r²SCAN) used 96 vCPU-seconds.", "A calculation may also rest on runs that weren't added for it."]}}